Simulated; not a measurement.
{"series": "recombinative desorption, as the reaction changes (crystal: GaN; face: (0001); cover of the other sites: H; site: two neighbouring top atoms; strain: strained by +3.0% in its plane)", "what_changes": "the reaction", "about": "These values are gathered from the members' own records, and the series may have further members that aren't given here. A pair of members is compared in the methods that have both. The methods disagree on it if two put it in opposite orders, each by more than any stated margin, and it's otherwise too close to tell if one is within that margin. Signs are counted likewise. A percentage is null where the mean size is within the margin. Agreement between methods doesn't show that they're right.", "quantities": [{"quantity": "the barrier from the lowest earlier minimum on the surface to the saddle, in eV", "methods_and_checks": ["Plane-wave PAW DFT on slabs in the DFT code, with no zero-point terms. A learned potential proposed the structures, r²SCAN+rVV10 converged them, and any other method is a single point on those. This sort of step missed our check against measurements. Against 6 measured barriers to the desorption of H₂ from Si, Ge and diamond, and of HCl and HBr from Ge, with zero-point terms added and the lowest of our mechanisms for each, r²SCAN+rVV10 was off by 0.33 eV on average (15% of their mean size), and too high in 4. On the same structures the error was 0.34 eV (15%) in HSE06-D3(BJ), 0.43 eV (19%) in rev-vdW-DF2, 0.49 eV (21%) in RPBE. Of 8 differences over 0.3 eV between those cases, r²SCAN+rVV10 had the right sign in 8, and was off by 0.63 eV (39%) on average. Most of the references rest on desorption peaks with an assumed prefactor, and are uncertain by about 15%. The largest misses, on diamond, are each for one mechanism. RPBE has no dispersion term, so can put a state that dispersion binds, as it does a large adsorbed molecule, far too high. The methods' agreement is therefore also counted without it."], "members": [{"member": "CH₃* + H* → CH₄(g), at two neighbouring top atoms (Ga–CH₃ and Ga–H), with one top atom in four uncovered", "r²SCAN+rVV10": 2.53, "HSE06-D3(BJ)": 2.62, "rev-vdW-DF2": 2.31, "RPBE": 2.36}, {"member": "H* + H* → H₂(g), at two neighbouring top atoms (Ga–H and Ga–H), with one top atom in four uncovered", "r²SCAN+rVV10": 2.46, "HSE06-D3(BJ)": 2.59, "rev-vdW-DF2": 2.28, "RPBE": 2.23}, {"member": "NH₂* + H* → NH₃(g), at two neighbouring top atoms (Ga–NH₂ and Ga–H), with one top atom in four uncovered", "note": "Its own record lists a doubt.", "r²SCAN+rVV10": 1.44, "HSE06-D3(BJ)": 1.5, "rev-vdW-DF2": 1.27, "RPBE": 1.24}], "agreement": {"margin": 0.03, "all methods but RPBE": {"on_each_member's_sign": {"agree": 3, "disagree": 0}, "on_each_pair's_order": {"agree": 2, "disagree": 0, "too_close_to_tell": 1}}, "all methods": {"on_each_member's_sign": {"agree": 3, "disagree": 0}, "on_each_pair's_order": {"agree": 2, "disagree": 0, "too_close_to_tell": 1}}, "HSE06-D3(BJ) against r²SCAN+rVV10": {"on_each_member's_sign": {"agree": 3, "disagree": 0}, "on_each_pair's_order": {"agree": 2, "disagree": 0, "too_close_to_tell": 1}, "mean_difference": 0.0933, "mean_absolute_difference_as_percent_of_the_mean_size": 4.4, "mean_absolute_difference_in_changes_between_members_as_percent_of_their_mean_size": 6.4}, "rev-vdW-DF2 against r²SCAN+rVV10": {"on_each_member's_sign": {"agree": 3, "disagree": 0}, "on_each_pair's_order": {"agree": 2, "disagree": 0, "too_close_to_tell": 1}, "mean_difference": -0.19, "mean_absolute_difference_as_percent_of_the_mean_size": 8.9, "mean_absolute_difference_in_changes_between_members_as_percent_of_their_mean_size": 4.6}, "RPBE against r²SCAN+rVV10": {"on_each_member's_sign": {"agree": 3, "disagree": 0}, "on_each_pair's_order": {"agree": 3, "disagree": 0}, "mean_difference": -0.2, "mean_absolute_difference_as_percent_of_the_mean_size": 9.3, "mean_absolute_difference_in_changes_between_members_as_percent_of_their_mean_size": 5.5}}}, {"quantity": "the largest rise on the whole way from the reactants to the products, any desorption included, in eV", "methods_and_checks": ["Plane-wave PAW DFT on slabs in the DFT code, with no zero-point terms. A learned potential proposed the structures, r²SCAN+rVV10 converged them, and any other method is a single point on those. This sort of step missed our check against measurements. Against 6 measured barriers to the desorption of H₂ from Si, Ge and diamond, and of HCl and HBr from Ge, with zero-point terms added and the lowest of our mechanisms for each, r²SCAN+rVV10 was off by 0.33 eV on average (15% of their mean size), and too high in 4. On the same structures the error was 0.34 eV (15%) in HSE06-D3(BJ), 0.43 eV (19%) in rev-vdW-DF2, 0.49 eV (21%) in RPBE. Of 8 differences over 0.3 eV between those cases, r²SCAN+rVV10 had the right sign in 8, and was off by 0.63 eV (39%) on average. Most of the references rest on desorption peaks with an assumed prefactor, and are uncertain by about 15%. The largest misses, on diamond, are each for one mechanism. RPBE has no dispersion term, so can put a state that dispersion binds, as it does a large adsorbed molecule, far too high. The methods' agreement is therefore also counted without it."], "members": [{"member": "CH₃* + H* → CH₄(g), at two neighbouring top atoms (Ga–CH₃ and Ga–H), with one top atom in four uncovered", "r²SCAN+rVV10": 2.53, "HSE06-D3(BJ)": 2.62, "rev-vdW-DF2": 2.31, "RPBE": 2.36}, {"member": "H* + H* → H₂(g), at two neighbouring top atoms (Ga–H and Ga–H), with one top atom in four uncovered", "r²SCAN+rVV10": 2.46, "HSE06-D3(BJ)": 2.59, "rev-vdW-DF2": 2.28, "RPBE": 2.23}, {"member": "NH₂* + H* → NH₃(g), at two neighbouring top atoms (Ga–NH₂ and Ga–H), with one top atom in four uncovered", "note": "Its own record lists a doubt.", "r²SCAN+rVV10": 2.74, "HSE06-D3(BJ)": 2.71, "rev-vdW-DF2": 2.31, "RPBE": 1.78}], "agreement": {"margin": 0.03, "all methods but RPBE": {"on_each_member's_sign": {"agree": 3, "disagree": 0}, "on_each_pair's_order": {"agree": 0, "disagree": 0, "too_close_to_tell": 3}}, "all methods": {"on_each_member's_sign": {"agree": 3, "disagree": 0}, "on_each_pair's_order": {"agree": 0, "disagree": 2, "too_close_to_tell": 1}}, "HSE06-D3(BJ) against r²SCAN+rVV10": {"on_each_member's_sign": {"agree": 3, "disagree": 0}, "on_each_pair's_order": {"agree": 2, "disagree": 0, "too_close_to_tell": 1}, "mean_difference": 0.0633, "mean_absolute_difference_as_percent_of_the_mean_size": 3.2, "mean_absolute_difference_in_changes_between_members_as_percent_of_their_mean_size": 57.1}, "rev-vdW-DF2 against r²SCAN+rVV10": {"on_each_member's_sign": {"agree": 3, "disagree": 0}, "on_each_pair's_order": {"agree": 0, "disagree": 0, "too_close_to_tell": 3}, "mean_difference": -0.277, "mean_absolute_difference_as_percent_of_the_mean_size": 10.7, "mean_absolute_difference_in_changes_between_members_as_percent_of_their_mean_size": 89.3}, "RPBE against r²SCAN+rVV10": {"on_each_member's_sign": {"agree": 3, "disagree": 0}, "on_each_pair's_order": {"agree": 1, "disagree": 2}, "mean_difference": -0.453, "mean_absolute_difference_as_percent_of_the_mean_size": 17.6, "mean_absolute_difference_in_changes_between_members_as_percent_of_their_mean_size": 282.1}}}, {"quantity": "the reaction energy, in eV", "methods_and_checks": ["Plane-wave PAW DFT on slabs in the DFT code, with no zero-point terms. A learned potential proposed the structures, r²SCAN+rVV10 converged them, and any other method is a single point on those. This sort of step missed our check against measurements. Against 6 measured barriers to the desorption of H₂ from Si, Ge and diamond, and of HCl and HBr from Ge, with zero-point terms added and the lowest of our mechanisms for each, r²SCAN+rVV10 was off by 0.33 eV on average (15% of their mean size), and too high in 4. On the same structures the error was 0.34 eV (15%) in HSE06-D3(BJ), 0.43 eV (19%) in rev-vdW-DF2, 0.49 eV (21%) in RPBE. Of 8 differences over 0.3 eV between those cases, r²SCAN+rVV10 had the right sign in 8, and was off by 0.63 eV (39%) on average. Most of the references rest on desorption peaks with an assumed prefactor, and are uncertain by about 15%. The largest misses, on diamond, are each for one mechanism. RPBE has no dispersion term, so can put a state that dispersion binds, as it does a large adsorbed molecule, far too high. The methods' agreement is therefore also counted without it."], "members": [{"member": "CH₃* + H* → CH₄(g), at two neighbouring top atoms (Ga–CH₃ and Ga–H), with one top atom in four uncovered", "r²SCAN+rVV10": 2.14, "HSE06-D3(BJ)": 2.2, "rev-vdW-DF2": 1.74, "RPBE": 1.31}, {"member": "H* + H* → H₂(g), at two neighbouring top atoms (Ga–H and Ga–H), with one top atom in four uncovered", "r²SCAN+rVV10": 2.33, "HSE06-D3(BJ)": 2.49, "rev-vdW-DF2": 2.12, "RPBE": 1.91}, {"member": "NH₂* + H* → NH₃(g), at two neighbouring top atoms (Ga–NH₂ and Ga–H), with one top atom in four uncovered", "note": "Its own record lists a doubt.", "r²SCAN+rVV10": 2.74, "HSE06-D3(BJ)": 2.71, "rev-vdW-DF2": 2.31, "RPBE": 1.78}], "agreement": {"margin": 0.03, "all methods but RPBE": {"on_each_member's_sign": {"agree": 3, "disagree": 0}, "on_each_pair's_order": {"agree": 3, "disagree": 0}}, "all methods": {"on_each_member's_sign": {"agree": 3, "disagree": 0}, "on_each_pair's_order": {"agree": 2, "disagree": 1}}, "HSE06-D3(BJ) against r²SCAN+rVV10": {"on_each_member's_sign": {"agree": 3, "disagree": 0}, "on_each_pair's_order": {"agree": 3, "disagree": 0}, "mean_difference": 0.0633, "mean_absolute_difference_as_percent_of_the_mean_size": 3.5, "mean_absolute_difference_in_changes_between_members_as_percent_of_their_mean_size": 31.7}, "rev-vdW-DF2 against r²SCAN+rVV10": {"on_each_member's_sign": {"agree": 3, "disagree": 0}, "on_each_pair's_order": {"agree": 3, "disagree": 0}, "mean_difference": -0.347, "mean_absolute_difference_as_percent_of_the_mean_size": 14.4, "mean_absolute_difference_in_changes_between_members_as_percent_of_their_mean_size": 36.7}, "RPBE against r²SCAN+rVV10": {"on_each_member's_sign": {"agree": 3, "disagree": 0}, "on_each_pair's_order": {"agree": 2, "disagree": 1}, "mean_difference": -0.737, "mean_absolute_difference_as_percent_of_the_mean_size": 30.7, "mean_absolute_difference_in_changes_between_members_as_percent_of_their_mean_size": 90.0}}}]}